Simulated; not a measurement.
{"formula": "GePN3", "space_group": "P2_1", "property": "piezoelectric response", "method": {"name": "r²SCAN, from the Berry phases and stresses of strained cells, the Born charges and the vibrations at Γ, at 0 K", "program": "dft", "known_error": "In our tests of r²SCAN on three crystals like wurtzite, d₃₃ was 2 to 20% from the measured one, and a soft crystal's coefficients, or those whose electrons' and atoms' parts largely cancel, can be much further off."}, "notes": ["The coefficients are the independent ones of one domain, in Voigt's notation, with x along a and y in the plane of a and b. e is for a held strain, and d for a free crystal. Both change sign in the inverted crystal.", "The remaining notes are on the crystal's structure and ground state.", "The gap in r²SCAN is typically 20 to 30% too narrow, by our tests."], "values": {"largest_longitudinal_e_C_per_m2": 0.44, "largest_longitudinal_d_pC_per_N": 3.1, "largest_shear_d_pC_per_N": 7.0, "size_of_hydrostatic_d_pC_per_N": 0.3, "largest_longitudinal_g_mV_m_per_N": 38.8, "largest_thickness_coupling_k2_percent": 1.0, "largest_shear_thickness_coupling_k2_percent": 4.1, "largest_clamped_film_e31f_C_per_m2": 0.57, "largest_harvesting_figure_GPa": 4.2, "e_C_per_m2": {"e14": 0.06, "e16": -0.04, "e21": -0.17, "e22": -0.05, "e23": 0.28, "e25": -0.04, "e34": 0.43, "e36": 0.13}, "d_pC_per_N": {"d14": 0.9, "d16": -0.3, "d21": -1.2, "d22": -0.3, "d23": 1.2, "d25": -0.4, "d34": 6.8, "d36": 1.3}, "elastic_constants_GPa": {"C11": 198, "C12": 26.3, "C13": 61.0, "C22": 320, "C23": 54.7, "C33": 316, "C44": 64.9, "C55": 70.9, "C66": 130, "C15": 7.6, "C25": -4.2, "C35": -4.8, "C46": -5.9}}, "structure": {"cell": {"a": 5.356, "b": 4.762, "c": 5.384, "beta": 119.51}, "sites": [["Ge", "2a", 0.1813, 0, 0.1927], ["P", "2a", 0.4927, 0.511, 0.1578], ["N", "2a", 0.1746, 0.633, 0.0823], ["N", "2a", 0.2664, 0.0923, 0.5392], ["N", "2a", 0.4295, 0.1683, 0.0763]], "relaxed_in": "r²SCAN", "starting_structure": "a calculated one, made by putting other elements into a structure from the Materials Project or the Crystallography Open Database and relaxing it with the learned potential PET-OMat"}, "ground_state": {"method": "r²SCAN", "program": "dft", "energy_above_hull_meV_per_atom": 24, "magnetic_order": "none"}, "notes_on_the_results": {"notes": ["The longitudinal e is largest in size along (x, y, z) = (0.09, 0.57, 0.82), at +0.44 C/m². Of that, −0.18 comes from the electrons with the atoms held, and +0.62 from the atoms' shifts.", "A plate's most nearly longitudinal thickness vibration has a coupling k² of up to 1.0%, with the plate's normal along (x, y, z) = (0.13, 0.62, 0.78). Along it, the static permittivity with the cell held is 8.7, and the stiffness against stretching is 250 GPa. A shear thickness vibration's k² is up to 4.1%, with the normal along (x, y, z) = (0.16, 0.00, 0.99). Its motion is along (x, y, z) = (0.00, 1.00, 0.00), with an e of 0.45 C/m² in size and a stiffness at zero field of 64.7 GPa. The static permittivity along that normal is 8.4.", "In a film that its substrate holds in the plane, the transverse coefficient e₃₁,f, which is the charge on its faces for a stretch in the plane, is up to 0.57 C/m² in size, with the film's normal along (x, y, z) = (0.00, 0.43, 0.90). With that normal, e₃₁,f is −0.57 C/m² for a stretch along (x, y, z) = (−0.25, 0.87, −0.42), against −0.11 for one across that. Of the −0.57, +0.54 comes from the electrons with the atoms held, and −1.11 from the atoms' shifts. The harvesting figure e₃₁,f²/ε is up to 4.2 GPa, with the normal along (x, y, z) = (0.05, 0.44, 0.90), where the film's relative permittivity is 8.7.", "In size, the largest longitudinal d is 3.1 pC/N, along (x, y, z) = (0.08, 0.57, 0.82). The largest voltage coefficient g of a plate with electrodes on its faces, which is d over the free crystal's permittivity, both along its normal, is 38.8 mV m/N, along (x, y, z) = (0.08, 0.56, 0.82). The largest shear coefficient of any cut is 7.0 pC/N in size, with the field along (x, y, z) = (0.15, 0.00, 0.99), and the shear in a plane that contains the field. The hydrostatic coefficient, which is the polarisation that an equal pressure on all sides gives, is 0.3 pC/N in size. For a field along the polar axis, in whichever sense gives the larger result, the least of the three principal strain coefficients is −1.2 pC/N."]}, "run_times": {"this_property": ["r²SCAN DFPT Γ-point phonons, permittivity and Born charges with their ground state (10 atoms, 96 k-points, further k-points of its own for the field's response): 18 s on 16 vCPUs (AMD EPYC).", "r²SCAN single point with Berry-phase polarisation, 9 runs (10 atoms, 150 k-points): 9 to 22 s each on 4 vCPUs, summing to 1.9 min.", "Together these used 12 vCPU-minutes."]}}